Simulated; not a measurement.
{"formula": "Ag2Cr3TaS8", "space_group": "P222_1", "property": "relaxed structure and formation energy", "method": {"name": "r²SCAN", "program": "dft", "known_error": "On magnetic metals in our tests, it missed measured formation enthalpies by 0.08 eV per atom and volumes by 2% on average. Its competing phases and elements may have used any of our builds. Put on one zero, their energies agreed within 0.13 meV per atom in nine of ten, but about one magnetic run in fifty ended in another state."}, "notes": ["A learned potential took the relaxation's first steps, and DFT finished it. No distortion of lower symmetry was looked for, except any that an order of spins or orbitals brings, so the crystal may be unstable against one.", "The values with spin–orbit coupling rest on a further run, with no atom moved and the spins started along c. All the others leave it out.", "The hull is built from a list of measured and predicted phases of these elements, in the same method. Most of those were relaxed by a learned potential and then loosely by DFT, which in a few left the potential's cell as it was.", "In our tests the cohesive energies of 22 transition metals missed by 0.4 eV per atom on average, and a compound carries its elements' errors in proportion.", "The states at the Fermi level are averaged over about 0.1 eV.", "A label such as Ag1 counts that element's sites, in the structure's order.", "The formation energy is relative to fcc Ag, antiferromagnetic bcc Cr, bcc Ta and orthorhombic S₈.", "Without a U, r²SCAN can turn an insulating sulfide or selenide with moments into a metal, as r²SCAN did GaV₄S₈ in our tests, though most such metals had no gap in HSE06 either.", "r²SCAN can give a metal moments that are too large, or that the real one lacks, and can choose the wrong order."], "caution": "Some of these results are doubtful; see the notes after them.", "structure": {"cell": {"a": 7.315, "b": 10.181, "c": 7.256}, "sites": [["Ag", "2c", 0, 0.1153, 0.25], ["Ag", "2d", 0.5, 0.3579, 0.25], ["Cr", "2a", 0.5017, 0, 0], ["Cr", "4e", 0.2549, 0.2463, 0.7528], ["Ta", "2b", 0.0328, 0.5, 0], ["S", "4e", 0.0043, 0.2634, 0.5249], ["S", "4e", 0.2314, 0.4931, 0.7422], ["S", "4e", 0.2812, 0.0142, 0.7518], ["S", "4e", 0.4978, 0.2354, 0.5347]], "relaxed_in": "r²SCAN", "before_relaxation": {"source": "a calculated one from the Materials Project", "space_group": "P222_1", "cell": {"a": 7.413, "b": 10.153, "c": 7.244}, "sites": [["Ag", "2c", 0, 0.1093, 0.25], ["Ag", "2d", 0.5, 0.3639, 0.25], ["Cr", "2a", 0.5037, 0, 0], ["Cr", "4e", 0.2535, 0.2487, 0.756], ["Ta", "2b", 0.031, 0.5, 0], ["S", "4e", 0.0044, 0.2601, 0.5272], ["S", "4e", 0.2297, 0.493, 0.7398], ["S", "4e", 0.284, 0.0157, 0.7536], ["S", "4e", 0.4955, 0.2365, 0.5364]]}}, "values": {"formation_energy_eV_per_atom": -0.876, "energy_above_hull_meV_per_atom": 14, "cohesive_energy_eV_per_atom": 4.29, "band_gap_eV": 0.0, "states_at_fermi_level_per_eV_per_atom": 0.12, "unenhanced_sommerfeld_coefficient_mJ_per_K2_per_mol_of_atoms": 0.29, "density_g_per_cm3": 4.97, "volume_Å3_per_atom": 19.3, "magnetic_order": "ferromagnetic", "kind_of_order_is_decided_in_this_method": false, "net_moment_μB_per_formula_unit": 8.92, "formation_energy_with_spin_orbit_eV_per_atom": -0.875, "band_gap_with_spin_orbit_eV": 0.0, "states_at_fermi_level_with_spin_orbit_per_eV_per_atom": 0.12, "dimensions_of_bonding": 3, "is_polar": false, "nearest_neighbours_Å": {"Cr–S": 2.37, "Ta–S": 2.37, "Ag–S": 2.41}, "neighbours": {"Ag1 and Ag2": "4 S at 2.41 to 2.50 Å [AgS₄ tetrahedron, angles 105 to 118°]", "Cr1 and Cr2": "6 S at 2.37 to 2.52 Å [CrS₆ octahedron, angles 82 to 99°]", "Ta": "6 S (2 at 2.37, 2 at 2.43 and 2 at 2.61 Å) [TaS₆ octahedron, uneven bonds, angles 81 to 104°]", "S1": "1 Ta at 2.43 Å, 2 Cr at 2.47 and 2.50 Å and 1 Ag at 2.50 Å", "S2": "2 Ta at 2.37 and 2.61 Å, 1 Ag at 2.48 Å and 1 Cr at 2.52 Å", "S3 and S4": "3 Cr at 2.37 to 2.42 Å and 1 Ag at 2.41 to 2.44 Å"}, "shortest_distances_of_other_pairs_Å": {"Cr–Ta": 3.54, "Cr–Cr": 3.57, "Ta–Ta": 3.66}, "lowest_mixture_of_other_formulas": [{"formula": "AgCrS2", "space_group": "R-3m", "share_of_atoms": 0.571, "formation_energy_eV_per_atom": -0.744, "structure_is_by_analogy": true}, {"formula": "CrTaS4", "space_group": "C2", "share_of_atoms": 0.429, "formation_energy_eV_per_atom": -1.081, "structure_is_by_analogy": true}], "energy_above_that_mixture_meV_per_atom": 12}, "notes_on_the_results": {"notes": ["Another state ties with parallel spins, which are shown by convention.", "Through its 4 S, Ag1 shares corners with 10 Cr and 2 Ta. Through its 4 S, Ag2 shares corners with 8 Cr and 4 Ta. Through its 6 S, Cr1 shares edges with 6 Cr, and corners with 6 Ag. Through its 6 S, Cr2 shares edges with 4 Cr and 2 Ta, and corners with 6 Ag. Through its 6 S, Ta shares edges with 4 Cr and 2 Ta, and corners with 6 Ag.", "The crystal lies 14 meV per atom above another structure of this formula, one from the Materials Project in space group Pmna. That structure has a formation energy of −0.890 eV per atom and 19.3 Å³ per atom, and is listed with 28 atoms in its primitive cell. On its own mesh of k-points, that structure's gap is 0.5 eV in r²SCAN (a full calculation may find another magnetic order, and a gap that differs by about 1 eV).", "The AgCrS₂ in the mixture lies 14 meV per atom below a measured form, which is in space group R3m (COD 1534298).", "The magnetic order is undecided, since the lowest states are too close to rank with confidence."]}, "run_times": {"relaxation_and_ground_state": ["The learned potential PET-OMat, first guess at the structure, which DFT may not use (28 atoms): 18 s on 4 vCPUs (AMD EPYC).", "r²SCAN single point (28 atoms, 24 k-points, spin-polarised): 50 s on 4 vCPUs (AMD EPYC).", "r²SCAN single point, 32 runs: from 13 s (28 atoms, 72 k-points, spin-polarised, light settings) to 2.7 min (56 atoms, 100 k-points, spin-polarised) on 16 vCPUs (AMD EPYC), summing to 23 min.", "r²SCAN relaxation (28 atoms, 72 k-points, spin-polarised, 7 steps): 85 s on 16 vCPUs (AMD EPYC).", "r²SCAN single point with band energies (28 atoms, 200 k-points, bands at 107 k-points, spin-polarised): 2.8 min on 16 vCPUs (AMD EPYC).", "r²SCAN single point with density of states (28 atoms, 32 k-points, 256-point k-mesh for the density of states, spin-polarised): 73 s on 16 vCPUs (AMD EPYC).", "r²SCAN+SOC single point with density of states (28 atoms, 32 k-points, 256-point k-mesh for the density of states): 3.2 min on 16 vCPUs (AMD EPYC).", "Together these used 8.5 vCPU-hours."]}}